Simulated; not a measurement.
{"molecule": "Mn(OH)", "what": "The cross section and rate for the ionisation of hydroxomanganese by electrons, with its polarisability, in the gas", "formula": "HMnO", "ligands": {"OH": "hydroxo"}, "about": "Each species is calculated as one molecule in vacuum, in its lowest form found. Molecules are chosen to fill series, and some have never been made.", "series": ["The ions of M(OH), in the gas", "The ions of MnX, in the gas"], "method": {"structure": "The lowest form found of the neutral, a septet, from starts that the learned potential OrbMol-v2 proposed. It was relaxed in ωB97X-D3(BJ), in PySCF.", "cross_section": "The binary-encounter-Bethe (BEB) model of Kim and Rudd (Phys. Rev. A 50, 3954), a formula with no fitted constant, on the binding and kinetic energies of Hartree–Fock orbitals from PySCF 2.15.1. Those are in def2-TZVP. The level with the largest share (99%) of the orbital that ωB97X-D3(BJ)'s ion lacks is moved to ωB97M-V's vertical ionisation energy, as is any that lies above that, and the others keep Hartree–Fock's energies, which are often too deep. The rates depend strongly on those levels, so they're rougher than the peak. It's the total over all the ions that a collision gives, but leaves out excitation followed by autoionisation. Orbitals of like energies are listed together. Atoms beyond Ne have that basis uncontracted, and SBKJC core potentials, after Huo and Kim (Chem. Phys. Lett. 319, 576). Ionisation from those cores is left out.", "on_G₀W₀'s_levels": "The same sum, on ωB97X-D3(BJ)'s orbitals in that basis, with their binding energies from PySCF's G₀W₀ (density-fitted, by analytic continuation), and with no level moved. Each estimates a band of the photoelectron spectrum, without spin–orbit coupling, though beyond about 20 eV a real band often breaks up into satellites. Levels that DFT puts deeper than 40 eV only keep DFT's energies, and are marked so. A level's make-up is Löwdin's, in the free atoms' orbitals. Each spin has levels of its own, which only roughly stand for the ion's multiplets.", "dipole_and_polarisability": "ωB97M-V without its VV10 term, in PySCF, with all electrons in x2c-TZVPPall and diffuse functions. The polarisability is the electronic part alone, from the dipole in small static fields."}, "checks_against_measurements": ["On 1 measured peak cross section of a transition metal's compound, BEB on Hartree–Fock's levels is off by 0.30 Å² (2.0%), but that is too few to judge. BEB on G₀W₀'s levels is off by 9.7%.", "The rates, and the cross sections away from the peak, aren't checked.", "On 23 measured first photoelectron bands of transition metals' compounds (mostly closed shells), G₀W₀ is off by a mean of 0.25 eV (2.6%) and at most 0.7 eV, which passes the limit of 5% that was set beforehand. Their deeper levels aren't checked.", "On 16 measured polarisabilities (of hydrides, halides, three metallocenes and OsO4), ωB97M-V is off by a mean of 0.31 Å³ (3.6%), which passes the limit of 6% that was set beforehand, as do its trends. It had no case like this one, so this counts as unchecked."], "vertical_ionisation_energy_eV": {"ωB97M-V": 7.49, "PBE0-D3(BJ)": 7.62, "r²SCAN-D4": 7.71, "B2GP-PLYP-D3(BJ)": 7.56, "CCSD(T)": 7.65}, "Hartree–Fock_orbitals_[binding_eV,kinetic_eV,electrons]": [[7.5, 15.4, 1, "moved to the ionisation energy"], [11.6, 67.9, 2], [11.9, 56.4, 2], [14.6, 117.1, 1], [16.6, 53.4, 1], [17.0, 168.5, 4], [18.5, 103.2, 1], [33.5, 73.5, 2], [60.2, 92.0, 3], [74.8, 94.6, 3], [99.2, 50.3, 1], [111.4, 51.2, 1], [557.2, 794.4, 2]], "BEB_cross_section_Å²": {"8 eV": 0.102, "10 eV": 0.506, "12 eV": 0.874, "15 eV": 1.62, "20 eV": 2.7, "30 eV": 4.14, "50 eV": 5.26, "70 eV": 5.52, "100 eV": 5.47, "200 eV": 4.63, "500 eV": 2.95, "1000 eV": 1.86}, "its_peak": {"eV": 80, "Å²": 5.54}, "BEB_rate_coefficient_for_Maxwellian_electrons_m³_per_s": {"kT = 2 eV": {"value": 5.2e-16, "with_the_methods'_highest_and_lowest_ionisation_energies": [4.5e-16, 5.2e-16]}, "kT = 3 eV": {"value": 2.7e-15, "with_the_methods'_highest_and_lowest_ionisation_energies": [2.4e-15, 2.7e-15]}, "kT = 5 eV": {"value": 1.2e-14, "with_the_methods'_highest_and_lowest_ionisation_energies": [1.1e-14, 1.2e-14]}, "kT = 10 eV": {"value": 4.7e-14, "with_the_methods'_highest_and_lowest_ionisation_energies": [4.5e-14, 4.7e-14]}}, "on_G₀W₀'s_levels": {"G₀W₀_levels_[binding_eV,kinetic_eV,electrons,make-up]": [[7.5, 22.2, 1, "74% Mn 4s"], [10.4, 87.4, 2, "76% O 2p"], [10.8, 59.0, 2, "92% O 2p"], [12.0, 147.1, 1, "73% Mn 3d"], [13.3, 172.5, 2, "99% Mn 3d"], [13.4, 144.3, 2, "82% Mn 3d"], [15.8, 56.1, 1, "73% O 2p"], [16.6, 71.6, 1, "61% O 2p, 20% Mn 3d"], [29.2, 74.3, 2, "77% O 2s"], [55.4, 92.1, 3, "100% Mn 3p", "DFT's"], [62.0, 94.1, 3, "100% Mn 3p", "DFT's"], [88.3, 50.2, 1, "100% Mn 3s", "DFT's"], [94.5, 51.0, 1, "100% Mn 3s", "DFT's"], [521.3, 793.9, 2, "100% O 1s", "DFT's"]], "BEB_cross_section_Å²": {"8 eV": 0.0752, "10 eV": 0.406, "12 eV": 0.874, "15 eV": 1.72, "20 eV": 3.0, "30 eV": 4.6, "50 eV": 5.9, "70 eV": 6.26, "100 eV": 6.26, "200 eV": 5.35, "500 eV": 3.42, "1000 eV": 2.16}, "its_peak": {"eV": 83, "Å²": 6.31}, "BEB_rate_coefficient_for_Maxwellian_electrons_m³_per_s": {"kT = 2 eV": 4.9e-16, "kT = 3 eV": 2.7e-15, "kT = 5 eV": 1.3e-14, "kT = 10 eV": 5.1e-14}, "agreement": "Its first level, at 7.53 eV, is 1% above ωB97M-V's vertical ionisation energy. Its peak is 14% above that on Hartree–Fock's levels, and its rate at kT = 3 eV is within 1% of theirs."}, "in_ωB97M-V": {"dipole_moment_D": 0.99, "mean_polarisability_Å³": 8.0}, "atoms_in_ωB97X-D3(BJ)_Å": "Mn 0.000 0.000 0.000; O 0.167 1.502 -1.051; H -0.169 2.016 -1.780", "run_times": ["ωB97X-D3(BJ) relaxations of a neutral species, with its vibrations, and its single points in four functionals and with spin–orbit coupling, and its ions at that structure, its Hartree–Fock orbitals and its dipole in small fields, in PySCF (3 atoms): 216 s on 4 vCPUs (AMD EPYC).", "ωB97X-D3(BJ) single points of a neutral and its cation, with the neutral's Hartree–Fock orbitals and G0W0 levels, in PySCF (3 atoms): 26 s on 4 vCPUs (AMD EPYC)."]}